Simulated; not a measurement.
{"material": "amorphous Ge₃₆Se₃₂Te₃₂", "nominal_atomic_percent": {"Ge": 36.0, "Se": 32.0, "Te": 32.0}, "how_its_cells_were_made": "A learned potential (a NEP) cooled 6 melts of about 100 atoms (starting temperature 1200 K) at 0.7 K/ps, under 0.3 GPa, and another, PET-MAD, annealed them. VASP, in r²SCAN+rVV10 without spin, then relaxed each glass's atoms and volume at 0 K. The melts were cooled under a load, which was chosen to bring six trial glasses near their measured densities. So fast a quench leaves more disorder than a real glass has, and the composition may really crystallise or unmix.", "cell": "Number 2 of 6. One cell's values scatter about the glass's.", "atoms_in_the_cell": {"Ge": 36, "Se": 32, "Te": 32}, "structure": {"method": "A learned potential's quench, last relaxed in r²SCAN+rVV10 by our DFT code.", "cubic_cell_side_angstrom": 14.714, "positions_angstrom": {"Ge": [[7.31, 14.47, 13.41], [0.19, 9.57, 5.95], [14.21, 6.52, 7.94], [9.95, 11.7, 12.66], [1.29, 9.27, 13.29], [7.36, 5.59, 5.11], [10.85, 11.75, 1.94], [6.7, 12.08, 2.22], [1.16, 14.34, 4.09], [13.71, 6.43, 4.14], [4.56, 5.83, 1.77], [4.9, 6.41, 11.08], [7.49, 8.76, 6.88], [4.07, 3.07, 12.44], [3.62, 14.51, 3.51], [11.13, 6.9, 10.64], [5.25, 3.09, 14.7], [10.69, 8.35, 14.48], [11.93, 1.1, 13.62], [2.41, 12.82, 12.28], [2.8, 4.63, 8.6], [3.5, 8.17, 13.41], [12.2, 4.42, 13.31], [7.25, 0.19, 9.78], [7.95, 5.67, 9.22], [6.78, 12.2, 8.19], [0.78, 12.68, 5.96], [2.35, 2.38, 5.79], [11.73, 4.23, 1.66], [13.4, 12.82, 10.4], [1.84, 1.31, 7.9], [1.21, 8.66, 1.95], [9.73, 2.83, 4.41], [8.67, 2.5, 7.19], [1.32, 0.33, 11.32], [6.48, 11.91, 13.18]], "Se": [[1.94, 10.8, 4.93], [4.38, 1.55, 4.93], [13.72, 3.95, 0.39], [5.11, 12.05, 0.52], [4.27, 6.49, 8.79], [6.91, 4.32, 7.31], [7.62, 8.03, 9.16], [9.09, 1.65, 9.33], [6.26, 1.2, 11.69], [0.2, 7.7, 14.63], [13.74, 11.37, 7.0], [6.06, 14.48, 7.77], [8.94, 7.27, 5.69], [8.2, 4.3, 3.33], [11.38, 2.17, 2.84], [10.13, 4.88, 9.82], [2.75, 4.67, 6.23], [5.17, 9.13, 6.39], [11.65, 6.22, 2.91], [0.22, 9.24, 11.2], [10.19, 4.6, 14.58], [12.91, 6.38, 12.15], [8.35, 1.08, 5.33], [13.15, 8.7, 4.63], [1.28, 8.0, 7.32], [4.6, 12.2, 11.55], [8.03, 12.7, 10.17], [0.48, 1.9, 4.42], [10.57, 3.7, 6.48], [5.28, 8.62, 11.89], [12.15, 2.7, 11.76], [6.81, 4.95, 11.16]], "Te": [[9.89, 14.46, 12.4], [12.29, 8.15, 8.64], [6.53, 5.38, 0.17], [9.54, 8.51, 11.99], [10.16, 9.73, 3.45], [2.87, 0.5, 1.06], [2.99, 5.64, 12.69], [4.0, 8.47, 1.27], [8.51, 11.14, 6.55], [4.86, 10.47, 8.58], [12.55, 12.74, 3.59], [11.93, 10.97, 14.42], [7.08, 1.37, 0.77], [14.22, 1.96, 8.94], [14.5, 13.98, 1.93], [5.14, 6.58, 4.33], [2.45, 13.52, 7.82], [1.51, 11.53, 14.45], [1.68, 2.12, 13.21], [7.53, 9.51, 2.67], [3.72, 2.31, 9.41], [13.82, 14.04, 12.66], [8.0, 8.82, 14.7], [0.55, 5.12, 9.87], [8.86, 13.45, 1.7], [13.66, 4.77, 6.12], [1.08, 11.42, 10.17], [5.33, 12.67, 4.36], [1.32, 6.23, 3.14], [3.25, 3.38, 1.72], [11.52, 11.1, 10.54], [12.89, 14.34, 8.34]]}}, "density": {"method": "The volume that VASP's r²SCAN+rVV10 gave after the learned potential's quench.", "known_error": "It was about 4% under the measured density in 32 chalcogenide glasses and films.", "g_per_cm3": 4.81}, "thermal_conductivity": {"method": "Calculated by the harmonic theory of Allen and Feldman, in r²SCAN+rVV10 without spin, by our plane-wave PAW DFT code. That relaxed the cell's atoms again at its volume, to 0.003 eV/Å, and found its force constants by perturbation theory, at 300 eV and Γ. They were interpolated to 4×4×4 wavevectors, with the long-ranged forces of the Born charges. A mode's diffusivity sums its couplings to the others by the heat flux, and we gave that sum's delta function a Gaussian's standard deviation of 0.35 meV, which is four spacings of the lower half of the modes. The modes have Bose–Einstein statistics, and the structure is frozen at every temperature. Anharmonicity, the long free paths of sound waves, any electrons' heat and a film's interfaces are left out.", "known_error": "It usually reads low, and it failed its check on changes. For about 35 chalcogenide glasses and films at room temperature, it gave a median of about 0.75 of the measured value, and 0.6 to 1.15 for eight in ten. Most bulk selenides read about 0.7, as did Ge₂Sb₂Te₅, the best-measured film, while one laboratory's films and two Te-rich glasses mostly read high. It followed the changes among bulk Ge–Ga–Se glasses, but among like tellurides it did worse than assuming none. Other temperatures are unchecked, and many such glasses soften or crystallise below 600 K.", "at_300_k_w_per_m_k": 0.144, "along_x_y_and_z_at_300_k_w_per_m_k": [0.122, 0.158, 0.152], "by_temperature_w_per_m_k": {"100 K": 0.132, "150 K": 0.139, "200 K": 0.142, "250 K": 0.143, "300 K": 0.144, "400 K": 0.145, "500 K": 0.146, "600 K": 0.146}}, "dielectric_response": {"method": "Perturbation theory in r²SCAN+rVV10 by our DFT code, on one shifted k-point, with the ions' part from the harmonic modes at Γ. One soft mode can dominate that part in a cell.", "known_error": "These weren't checked against measurements, and defect levels in a quenched cell's gap can inflate them. In 99 chalcogenide cells the electronic constant was a median 6% above that of a method in VASP, and the static one 9%. In this cell, the program warned that the k-points may be too few for this response.", "electronic_dielectric_constant": 10.8, "static_dielectric_constant": 16.3, "mean_born_charges_e": {"Ge": 2.18, "Se": -1.47, "Te": -0.99}}, "run_times": ["r²SCAN+rVV10 relaxation, perturbation theory with a field and Allen–Feldman sums in our DFT code (100 atoms): 1,303 s on 16 vCPUs (AMD EPYC)."]}